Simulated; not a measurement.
{"formula": "TiMnAs", "space_group": "P-62m", "property": "Bader charges", "method": {"name": "r²SCAN, with Bader's analysis of the density", "program": "our DFT code", "known_error": "In our tests on over 100 crystals, our DFT code's and VASP's mean charges of an element differed by 0.01 e in the median, and by about 0.3 e at most, in perchlorates, where our DFT code's match a calculation with all the electrons."}, "notes": ["Sites are numbered by element in the order of the structure's list, and are given only where an element's atoms differ by 0.05 e or more.", "A Bader charge is not an oxidation state: in a salt it's usually smaller, and in an alloy it also counts how the atoms share the space.", "Our own script averages the atoms' charges, and gives any maximum of the density on a bond between two like atoms of a non-metal or metalloid to those atoms.", "Electrons between the atoms, as in an electride, count as an atom's unless the density has a maximum there.", "The remaining notes are on the crystal's structure and ground state.", "r²SCAN can give a metal moments that are too large, or that the real one lacks, and can choose the wrong order.", "r²SCAN's large moments on Mn made several metals' volumes over 5% too large in our tests."], "caution": "The crystal's structure or ground state is in some doubt; see the notes after the results.", "structure": {"cell": {"a": 6.561, "c": 3.543}, "sites": [["Ti", "3f", 0.4104, 0, 0], ["Mn", "3g", 0.7452, 0, 0.5], ["As", "1a", 0, 0, 0], ["As", "2d", "1/3", "2/3", 0.5]], "relaxed_in": "r²SCAN", "starting_structure": "a calculated one from the Materials Project"}, "values": {"mean_charges_e": {"Ti": 1.29, "Mn": 0.26, "As": -1.54}, "charges_of_unlike_sites_e": {"As1": -1.43, "As2": -1.6}, "mean_basin_volumes_Å3": {"Ti": 10.8, "Mn": 12.8, "As": 20.4}}, "ground_state": {"method": "r²SCAN", "program": "our DFT code", "energy_above_hull_meV_per_atom": 25, "magnetic_order": "ferrimagnetic", "kind_of_order_is_decided_in_this_method": false}, "notes_on_the_results": {"notes": ["The remaining notes are on the crystal's structure and ground state.", "The crystal lies 25 meV per atom above another structure of this formula, one built by analogy with a form of TiNiAs, in space group Pnma.", "The magnetic order is undecided, since the lowest states are too close to rank with confidence.", "In its magnetic order, a distortion strains the crystal by up to 0.3% and shifts atoms by up to 0.03 Å, which is averaged out in the structure that is given."]}, "run_times": {"this_property": ["Our DFT code, r²SCAN single point with Bader charges (9 atoms, 896 k-points, spin-polarised): 84 s on 16 vCPUs (AMD EPYC)."]}}